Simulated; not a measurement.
{"formula": "Ba2CaSi2O6", "space_group": "R-3m", "property": "Bader charges", "method": {"name": "r²SCAN, with Bader's analysis of the density", "program": "our DFT code", "known_error": "In our tests on over 100 crystals, our DFT code's and VASP's mean charges of an element differed by 0.01 e in the median, and by about 0.3 e at most, in perchlorates, where our DFT code's match a calculation with all the electrons."}, "notes": ["A Bader charge is not an oxidation state: in a salt it's usually smaller, and in an alloy it also counts how the atoms share the space.", "Our own script averages the atoms' charges, and gives any maximum of the density on a bond between two like atoms of a non-metal or metalloid to those atoms.", "The remaining notes are on the crystal's structure and ground state.", "The gap in r²SCAN is typically 20 to 30% too narrow, by our tests."], "values": {"mean_charges_e": {"Ba": 1.63, "Ca": 1.6, "Si": 2.45, "O": -1.63}, "mean_basin_volumes_Å3": {"Ba": 26.7, "Ca": 10.9, "Si": 6.8, "O": 17.2}}, "structure": {"cell": {"a": 5.89, "c": 18.088}, "sites": [["Ba", "6c", 0, 0, 0.2546], ["Ca", "3a", 0, 0, 0], ["Si", "6c", 0, 0, 0.4367], ["O", "18h", 0.15, 0.85, 0.5948]], "relaxed_in": "r²SCAN", "starting_structure": "a calculated one from the Alexandria database"}, "ground_state": {"method": "r²SCAN", "program": "our DFT code", "energy_above_hull_meV_per_atom": 108, "magnetic_order": "none"}, "run_times": {"this_property": ["Our DFT code, r²SCAN single point with Bader charges (11 atoms, 200 k-points): 9 s on 4 vCPUs (AMD EPYC)."]}}